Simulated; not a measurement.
{"formula": "SrAgGaF6", "space_group": "P-31c", "property": "electronic permittivity and Born charges", "method": {"name": "HSE06 perturbation theory, with the ions held, on the structure from r²SCAN", "program": "dft", "known_error": "In our tests of HSE06 on 19 crystals without moments, the electronic permittivity was typically 2% from the measured one, and at worst 35% too low."}, "notes": ["The indices and the reflectance, at normal incidence, hold well below the gap and above the vibrations, and the polarisability is by Clausius and Mossotti's relation. A single permittivity is a mean over directions, and the single index and the reflectance follow from the mean electronic permittivity. The principal indices are listed lowest first, and the birefringence is their spread.", "Tensors have x along a and y in the plane of a and b, and a Born tensor is that of the atom at its site's listed position, with a row for each direction of the field.", "The remaining notes are on the crystal's structure and ground state.", "r²SCAN puts Cu's and Ag's filled d levels too high, so such a compound's gap is typically 1 to 2 eV too narrow, and can close."], "caution": "Some of these results are doubtful; see the notes after them.", "structure": {"cell": {"a": 5.975, "c": 8.471}, "sites": [["Ag", "2b", 0, 0, 0], ["Sr", "2c", "1/3", "2/3", 0.25], ["Ga", "2d", "2/3", "1/3", 0.25], ["F", "12i", 0.0683, 0.4009, 0.6272]], "relaxed_in": "r²SCAN", "starting_structure": "a calculated one from the Alexandria database"}, "values": {"electronic_permittivity": 2.24, "refractive_index": 1.5, "principal_refractive_indices": [1.469, 1.509, 1.509], "birefringence": 0.04, "reflectance_below_the_gap": 0.039, "electronic_polarisability_Å3_per_formula_unit": 9.12, "electronic_permittivity_tensor": [[2.28, 0, 0], [0, 2.28, 0], [0, 0, 2.16]], "born_charges_e": [{"site": "Ag", "mean": 1.35, "tensor": [[1.47, -0.02, 0], [0.02, 1.47, 0], [0, 0, 1.1]]}, {"site": "Sr", "mean": 2.46, "tensor": [[2.59, 0, 0], [0, 2.59, 0], [0, 0, 2.19]]}, {"site": "Ga", "mean": 3.05, "tensor": [[3.14, 0, 0], [0, 3.14, 0], [0, 0, 2.85]]}, {"site": "F", "mean": -1.14, "tensor": [[-1.14, -0.13, 0.06], [-0.14, -1.26, -0.31], [0.04, -0.33, -1.02]]}]}, "ground_state": {"method": "r²SCAN", "program": "dft", "energy_above_hull_meV_per_atom": 68, "magnetic_order": "none"}, "notes_on_the_results": {"notes": ["The structure's stability wasn't tested in HSE06. In r²SCAN a vibration at Γ is imaginary, at 50i cm⁻¹."]}, "run_times": {"this_property": ["HSE06 single point (18 atoms, 12 k-points): 17 s on 16 vCPUs (Intel Xeon).", "HSE06 DFPT permittivity and Born charges with their ground state (18 atoms, 12 k-points, further k-points of its own for the field's response): 57 s on 16 vCPUs (Intel Xeon).", "Together these used 20 vCPU-minutes."]}}